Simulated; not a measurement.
{"material": "amorphous SiO₂/largely crystalline HfO₂ with an oxide layer of 75% Rb and 25% Ge", "family": "dipole layers between amorphous silica and largely crystalline hafnia", "design": {"dopant": "Rb", "codopant": "Ge", "share": 25}, "added_cations_1e14_per_cm2": {"Ge": 1.81, "Rb": 5.44}, "method": "Learned potentials made this structure. NEP89 quenched the two films, and PET-MAD relaxed them, and then, with every mass set to 25 u, melted the middle of the stack at 5000 K, held it at 3200 K for 4.5 ps, cooled it to 1400 K in 9 ps and then to 100 K, and relaxed it. r²SCAN at 500 eV (PAW, Γ point, dipole correction) then relaxed it for up to 12 steps, towards 0.12 eV/Å. Atoms tagged 0 stayed where the potentials put them, and those tagged 2 moved as one body. The undoped stacks' and crystalline oxides' values were calculated beforehand in the DFT code, with the same PAW files. A threshold shift is the vacuum step of a blank, which is the same stack with a layer of HfO₂, less this stack's.", "check_against_measurements": "This method missed its check: for six elements, differences between mean shifts were 0.32 V off, where 0.25 was allowed and predicting no change gives 0.44. That supports a large change's direction, and not its size. The other quantities are unchecked. No measured shift was compared for Ge. No measured shift was compared for Rb.", "limits": "There is no silicon channel, gate metal or fixed charge, and the layer was put at the interface by hand. The potentials have no explicit long-range electrostatics. PET-MAD's energies favour large dipoles more than r²SCAN's do, so it probably exaggerates differences between layers. The slab's free faces can set its gap. The melt's height is fixed by an assumed volume for each oxide, which the added thickness mostly repeats.", "note": "This is one small glass. Its step scatters from glass to glass by 0.6 to 1.2 V, depending on the layer, so only the mean of many is a prediction. A state's shares are as the DFT code divides it among the atoms, and another division would give other shares.", "zero_of_the_shifts": "The blank only adds HfO₂ to HfO₂, which should shift nothing, yet its vacuum step lies 0.26 ± 0.05 V from that of the stack with no layer, for an unknown cause. So the zero of these shifts is unsure by about that much, and those from the blank were mostly more negative than the measured ones.", "threshold_shift_of_all_cells_V": {"mean": -1.638, "standard_error": 0.102, "cells": 123, "mean_from_the_stack_with_no_layer": -1.373}, "r2SCAN": {"vacuum_step_hafnia_less_silica_eV": 0.921, "slab_gap_eV": 2.692, "highest_filled_state_shares": {"O": 0.91, "Si": 0.0, "Hf": 0.06, "Rb": 0.03, "Ge": 0.0}, "lowest_empty_state_shares": {"O": 0.67, "Si": 0.2, "Hf": 0.0, "Rb": 0.06, "Ge": 0.07}, "threshold_shift_V": -2.751, "largest_force_left_eV_per_angstrom": 0.656, "dopants": {"Ge": {"effective_coordination_number": 3.93, "oxygen_bond_angstrom": 1.752, "share_of_its_oxygens_on_Si": 0.5, "share_of_its_oxygens_on_Hf": 0.38}, "Rb": {"effective_coordination_number": 5.05, "oxygen_bond_angstrom": 2.834, "share_of_its_oxygens_on_Si": 0.64, "share_of_its_oxygens_on_Hf": 0.4}}, "Si_O_Si_bridges": 44, "oxygens_on_one_Si": 8, "O_O_bonds": 0}, "structure_from_the_learned_potentials": {"cell_angstrom": [10.5, 10.5, 29.0], "elements": "O O Si O O Si O O O O Si Si O Si O O Si Si Si O Si O O O Si Si O O O O Si Si O O O O Si O O O O O Si O Si Si O Si O O O O Si O O O O O O O O Si O Si Si Si O O Si O O O O O Hf O O O O O O Hf Hf Hf Hf O Hf Hf O O O O O O O Hf O Hf O O O O O O Hf O Hf Hf O O Hf O Hf O O O O O Hf Hf Hf O O Hf O O O Hf O O O Hf Hf O O Hf O O O O Hf Hf O O O Rb Rb Ge O O O Rb O O Rb Rb Ge Rb O", "tags": "100111001101111001110010100101000110100000010100001100010110011111110101211221212111122111112222212112211222112221221111111122221112212212112222111111111111111", "positions_angstrom": [[10.087, 5.152, 11.188], [4.109, 6.675, 7.284], [1.584, 4.051, 7.807], [8.798, 5.516, 13.56], [7.406, 5.587, 11.058], [1.036, 5.399, 10.469], [2.352, 7.379, 5.531], [8.678, 5.124, 7.424], [3.971, 2.651, 9.761], [9.106, 3.276, 9.507], [1.629, 8.667, 6.251], [8.695, 5.037, 12.011], [7.724, 0.549, 15.046], [1.277, 8.169, 9.393], [6.464, 10.147, 12.094], [1.655, 8.47, 7.877], [7.398, 9.168, 8.34], [2.542, 9.998, 11.178], [7.857, 10.175, 11.267], [2.788, 7.261, 13.793], [3.836, 0.393, 6.109], [2.869, 3.189, 7.339], [0.828, 6.651, 9.472], [0.127, 3.354, 7.643], [1.59, 6.532, 13.101], [7.943, 5.652, 6.06], [7.91, 9.407, 5.24], [0.042, 9.015, 10.059], [6.96, 10.434, 7.42], [2.522, 8.524, 10.442], [5.672, 6.67, 7.704], [6.789, 10.482, 5.799], [5.194, 10.15, 5.559], [2.513, 0.555, 9.954], [1.272, 10.148, 12.189], [5.534, 3.272, 6.465], [10.003, 5.014, 14.818], [0.074, 8.82, 5.763], [6.182, 8.06, 8.399], [6.534, 6.389, 6.372], [7.602, 4.289, 5.188], [2.514, 9.981, 5.857], [3.943, 3.288, 6.11], [5.124, 0.34, 9.983], [9.007, 8.393, 5.966], [5.18, 0.498, 11.609], [3.984, 0.674, 7.714], [2.973, 6.073, 6.278], [8.116, 2.613, 7.091], [3.692, 1.853, 5.355], [8.932, 9.523, 12.274], [1.63, 4.276, 9.458], [9.042, 3.619, 7.939], [3.614, 4.779, 5.456], [7.008, 1.477, 5.155], [4.924, 4.634, 11.13], [8.846, 6.849, 5.413], [2.871, 3.196, 12.275], [8.366, 3.421, 12.026], [8.65, 8.45, 7.564], [5.913, 5.393, 8.672], [3.884, 1.129, 9.245], [8.264, 1.169, 10.855], [8.069, 2.721, 10.593], [4.108, 3.172, 11.344], [6.228, 4.782, 10.166], [0.888, 5.355, 13.975], [6.685, 3.236, 9.947], [7.038, 2.917, 5.925], [7.745, 9.393, 9.877], [1.665, 5.462, 7.029], [5.223, 2.052, 12.01], [0.4, 5.98, 23.839], [9.173, 5.948, 20.139], [2.5, 4.24, 19.685], [8.04, 7.721, 21.83], [5.32, 0.726, 22.025], [1.192, 7.759, 17.998], [8.084, 2.469, 23.785], [3.959, 9.429, 20.218], [0.394, 2.48, 23.844], [5.256, 9.399, 18.633], [2.519, 7.721, 19.67], [10.383, 5.932, 18.255], [5.223, 6.02, 18.662], [0.393, 9.482, 23.845], [6.792, 4.22, 23.412], [7.82, 7.675, 19.731], [6.645, 9.476, 20.093], [6.654, 2.344, 19.576], [4.995, 2.497, 16.357], [9.979, 5.953, 16.138], [8.04, 4.218, 21.827], [8.084, 9.466, 23.79], [5.319, 4.226, 22.022], [1.542, 7.731, 23.416], [0.07, 0.728, 22.028], [2.583, 0.746, 19.682], [2.79, 7.737, 21.829], [3.875, 2.536, 20.089], [1.379, 5.987, 19.784], [8.04, 0.717, 21.832], [5.319, 7.729, 22.024], [9.179, 2.427, 20.195], [5.067, 2.713, 18.186], [0.067, 7.73, 22.029], [4.204, 2.476, 22.311], [6.79, 7.721, 23.415], [8.908, 1.325, 17.952], [9.168, 4.212, 18.269], [1.54, 0.73, 23.419], [8.089, 5.965, 23.785], [9.455, 2.475, 22.313], [1.169, 4.142, 18.029], [5.643, 2.474, 23.839], [2.836, 9.482, 23.789], [1.486, 9.462, 19.914], [1.388, 2.499, 20.008], [7.77, 4.204, 19.681], [0.008, 9.337, 18.415], [10.489, 2.554, 18.555], [4.119, 0.614, 18.293], [3.952, 7.773, 18.188], [7.803, 0.716, 19.681], [2.791, 4.228, 21.826], [2.841, 5.981, 23.78], [2.838, 2.484, 23.788], [9.457, 5.974, 22.313], [9.654, 9.699, 16.613], [1.056, 0.753, 18.177], [3.912, 6.016, 20.207], [9.453, 9.477, 22.316], [6.789, 0.721, 23.416], [6.92, 10.429, 17.795], [5.647, 5.974, 23.836], [4.208, 5.977, 22.307], [6.641, 5.977, 20.099], [0.069, 4.225, 22.028], [9.174, 7.637, 18.269], [9.219, 9.571, 20.03], [1.545, 4.228, 23.414], [4.203, 9.478, 22.315], [5.642, 9.474, 23.843], [2.79, 0.735, 21.833], [6.425, 7.648, 18.165], [0.435, 2.259, 12.907], [4.775, 7.337, 12.013], [0.003, 8.968, 11.825], [3.853, 10.183, 12.129], [2.034, 5.863, 11.648], [6.383, 4.42, 18.135], [7.988, 7.762, 15.529], [9.853, 3.474, 15.048], [3.855, 4.435, 18.172], [6.992, 3.045, 14.698], [2.424, 9.108, 15.729], [8.274, 0.309, 16.597], [2.864, 3.888, 15.423], [0.297, 7.547, 12.727]]}, "structure_after_r2SCAN": {"cell_angstrom": [10.5, 10.5, 29.0], "elements": "O O Si O O Si O O O O Si Si O Si O O Si Si Si O Si O O O Si Si O O O O Si Si O O O O Si O O O O O Si O Si Si O Si O O O O Si O O O O O O O O Si O Si Si Si O O Si O O O O O Hf O O O O O O Hf Hf Hf Hf O Hf Hf O O O O O O O Hf O Hf O O O O O O Hf O Hf Hf O O Hf O Hf O O O O O Hf Hf Hf O O Hf O O O Hf O O O Hf Hf O O Hf O O O O Hf Hf O O O Rb Rb Ge O O O Rb O O Rb Rb Ge Rb O", "tags": "100111001101111001110010100101000110100000010100001100010110011111110101211221212111122111112222212112211222112221221111111122221112212212112222111111111111111", "positions_angstrom": [[10.061, 5.18, 11.04], [4.109, 6.675, 7.284], [1.584, 4.051, 7.807], [8.8, 5.711, 13.335], [7.332, 5.607, 10.986], [1.034, 5.429, 10.411], [2.352, 7.379, 5.531], [8.678, 5.124, 7.424], [3.935, 2.693, 9.685], [9.052, 3.249, 9.487], [1.629, 8.667, 6.251], [8.682, 5.1, 11.86], [7.584, 1.764, 14.173], [1.189, 8.207, 9.373], [6.337, 10.18, 12.107], [1.655, 8.47, 7.877], [7.398, 9.168, 8.34], [2.421, 10.103, 11.151], [7.728, 10.221, 11.283], [2.816, 7.503, 13.501], [3.836, 0.393, 6.109], [2.869, 3.189, 7.339], [0.782, 6.682, 9.419], [0.127, 3.354, 7.643], [1.609, 6.697, 12.937], [7.943, 5.652, 6.06], [7.91, 9.407, 5.24], [-0.076, 9.073, 9.944], [6.96, 10.434, 7.42], [2.389, 8.615, 10.439], [5.672, 6.67, 7.704], [6.789, 10.482, 5.799], [5.194, 10.15, 5.559], [2.451, 0.612, 9.893], [1.101, 10.293, 12.09], [5.534, 3.272, 6.465], [9.951, 5.516, 14.643], [0.074, 8.82, 5.763], [6.182, 8.06, 8.399], [6.534, 6.389, 6.372], [7.602, 4.289, 5.188], [2.514, 9.981, 5.857], [3.943, 3.288, 6.11], [5.05, 0.374, 10.023], [9.007, 8.393, 5.966], [5.05, 0.564, 11.652], [3.984, 0.674, 7.714], [2.973, 6.073, 6.278], [8.116, 2.613, 7.091], [3.692, 1.853, 5.355], [8.82, 9.542, 12.261], [1.654, 4.315, 9.42], [9.042, 3.619, 7.939], [3.614, 4.779, 5.456], [7.008, 1.477, 5.155], [4.808, 4.64, 11.098], [8.846, 6.849, 5.413], [2.556, 3.175, 12.047], [8.364, 3.499, 11.983], [8.65, 8.45, 7.564], [5.913, 5.393, 8.672], [3.847, 1.159, 9.233], [8.191, 1.19, 10.872], [8.022, 2.74, 10.604], [3.913, 3.202, 11.287], [6.139, 4.753, 10.17], [0.886, 5.568, 13.844], [6.622, 3.22, 9.969], [7.038, 2.917, 5.925], [7.675, 9.414, 9.89], [1.665, 5.462, 7.029], [4.998, 2.116, 12.014], [-0.072, 6.97, 23.029], [8.702, 6.946, 19.359], [2.045, 5.224, 18.898], [7.568, 8.711, 21.02], [4.848, 1.716, 21.215], [0.734, 8.741, 17.251], [7.612, 3.459, 22.974], [3.499, 10.384, 19.398], [-0.077, 3.47, 23.034], [4.79, 10.376, 17.807], [2.084, 8.728, 18.898], [9.98, 6.949, 17.639], [4.766, 6.982, 17.849], [-0.079, 10.472, 23.035], [6.32, 5.21, 22.602], [7.338, 8.671, 18.924], [6.178, 10.474, 19.248], [6.201, 3.308, 18.808], [4.775, 3.236, 15.714], [9.716, 6.834, 15.527], [7.568, 5.208, 21.016], [7.612, 10.456, 22.98], [4.847, 5.216, 21.212], [1.07, 8.721, 22.606], [-0.402, 1.718, 21.218], [2.086, 1.742, 18.868], [2.318, 8.727, 21.019], [3.402, 3.5, 19.314], [0.942, 7.005, 19.11], [7.568, 1.707, 21.022], [4.847, 8.719, 21.214], [8.729, 3.411, 19.336], [4.636, 3.671, 17.505], [-0.404, 8.72, 21.219], [3.732, 3.466, 21.501], [6.319, 8.711, 22.604], [8.433, 2.264, 17.128], [8.681, 5.239, 17.482], [1.068, 1.72, 22.609], [7.617, 6.955, 22.975], [8.983, 3.465, 21.503], [0.723, 5.246, 17.309], [5.171, 3.464, 23.029], [2.364, 10.472, 22.979], [1.006, 10.474, 19.108], [0.923, 3.47, 19.061], [7.322, 5.178, 18.898], [-0.441, 10.348, 17.609], [10.016, 3.588, 17.563], [3.624, 1.588, 17.5], [3.491, 8.75, 17.369], [7.382, 1.698, 18.882], [2.319, 5.218, 21.016], [2.369, 6.971, 22.97], [2.366, 3.474, 22.977], [8.985, 6.964, 21.502], [9.237, 10.644, 15.735], [0.615, 1.714, 17.267], [3.461, 7.006, 19.385], [8.981, 10.467, 21.506], [6.317, 1.711, 22.606], [6.475, 11.319, 16.887], [5.175, 6.964, 23.026], [3.736, 6.967, 21.497], [6.176, 6.96, 19.273], [-0.403, 5.215, 21.218], [8.716, 8.645, 17.482], [8.76, 10.576, 19.208], [1.073, 5.218, 22.604], [3.731, 10.468, 21.504], [5.17, 10.464, 23.032], [2.318, 1.725, 21.022], [5.965, 8.611, 17.337], [-0.277, 1.959, 13.5], [4.734, 7.438, 11.693], [-0.111, 9.061, 11.709], [3.712, 10.243, 12.13], [2.052, 5.931, 11.544], [5.943, 5.382, 17.328], [7.705, 8.496, 14.896], [9.801, 4.057, 15.314], [3.409, 5.359, 17.375], [6.823, 4.298, 14.762], [2.164, 9.587, 15.038], [7.829, 1.238, 15.763], [2.408, 3.609, 14.867], [0.275, 7.625, 12.524]]}, "run_times": ["melt and quench of 2 cells with the learned potential PET-MAD, 64 runs (159 atoms): 2,054 to 6,371 s each on 4 vCPUs (AMD EPYC, Intel Xeon).", "r²SCAN relaxation, 125 runs (159 atoms): 105 to 773 s each on 16 vCPUs (AMD EPYC, Intel Xeon).", "HSE06 single point, 4 runs (159 atoms): 440 to 1,208 s each on 16 vCPUs (AMD EPYC, Intel Xeon)."]}